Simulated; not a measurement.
{"material": "amorphous Zr₉₅Al₅ oxynitride with 18% N", "family": "amorphous high-κ oxides", "design": {"base": "Zr", "second": "Al", "second_percent": 5, "third": null, "third_percent": 0, "fourth": null, "fourth_percent": 0, "nitrogen": 18}, "nominal_atomic_percent": {"Al": 1.78, "N": 11.6, "O": 52.84, "Zr": 33.78}, "method": "One cell of this glass, which learned potentials quenched from the melt and DFT then relaxed. One cell's values scatter about the glass's. Springs kept the hot anions from pairing. So fast a quench leaves more disorder than a real glass has, and the composition may really crystallise or unmix. VASP then calculated the cells in r²SCAN+rVV10 at one k-point, without spin. A cell counts as relaxed if no force is over 0.15 eV/Å. A learned potential proposes how the ions follow a strain or a field, and directions in which it slides are pinned. That can leave one cell's modulus a fifth too high. The moduli are Voigt's averages, an upper bound. Neighbours are counted within 1.32 times the cation's usual distance to its three nearest anions, and their means are over the cations. The mean bond length averages each kind of bond's median. The formation energy is from the elements' crystals and molecules, whose runs had their own cutoff and k-meshes, with no correction. The electrons' responses are plain r²SCAN's. The spectrum is of independent electrons on a finer mesh, with the empty bands raised by HSE06's shift. Tauc's line is fitted where α is 30,000 to 200,000 per cm, and no gap is given where it ends well below the cells' lowest transitions. The index is at 633 nm, from ε∞ in a finite field, with that spectrum's dispersion.", "check_against_measurements": {"summary": "Against measurements on dense films and bulk glasses of oxides and oxynitrides, this method's mean error, and its root-mean-square error in a change, were: density 1% low and 5% (45 cases); Young's modulus 18% low and 21% (29 cases); index 1% high and 3% (34 cases); dielectric constant κ 3% low and 37% (76 cases); Tauc gap 13% low and 23% (31 cases, and 1 with no value). Over amorphous materials of all sorts, they were 1% high and 2% for 50 bond lengths, and 1% high and 13% for 53 coordination numbers. No formation energy or thermal conductivity was compared.", "properties": {"density": {"bar": "met", "least_change_taken_as_resolved": "12%"}, "Young's modulus": {"bar": "missed, with an error in a change of 21% (23% among films), against a bar of 11% and 64% for predicting no change", "least_change_taken_as_resolved": "26%"}, "refractive index": {"bar": "missed, with an error in a change of 4.1% among films, against a bar of 3.5% and 19% for predicting no change", "least_change_taken_as_resolved": "7%"}, "dielectric constant κ": {"bar": "missed, with an error in a change of 37% (45% among films), against a bar of 15% and 90% for predicting no change", "least_change_taken_as_resolved": "57%"}, "Tauc gap": {"bar": "missed, with an error in a change of 23%, against a bar of 9% and 39% for predicting no change", "least_change_taken_as_resolved": "26%"}, "mean bond length": {"bar": "missed, with an error in a change of 2.7% among films, against a bar of 2% and 22% for predicting no change", "least_change_taken_as_resolved": "4%"}, "mean coordination number": {"bar": "missed, with an error in a change of 13% (15% among films), against a bar of 10% and 69% for predicting no change", "least_change_taken_as_resolved": "17%"}}}, "known_limit": "In the comparison with measurements, five of nine films with much La or Zr had a calculated κ of 1.6 to 1.8 times the measured one, though two of LaLuO₃ had a third too little. So a rise in κ that comes from adding either may not be real.", "atoms_in_the_cell": {"Al": 2, "N": 12, "O": 53, "Zr": 34}, "density_g_per_cm3": 5.371, "youngs_modulus_gpa": 132.959, "mean_coordination": 6.194, "mean_bond_length_angstrom": 2.128, "formation_energy_ev_per_atom": -3.234, "static_dielectric_constant": 25.459, "refractive_index": 2.325, "tauc_gap_ev": 3.54, "bulk_modulus_gpa": 134.737, "shear_modulus_gpa": 49.778, "electronic_dielectric_constant": 5.135, "hse06_gap_between_levels_at_gamma_ev": 3.475, "failures": [], "structure_from_the_learned_potential": {"cubic_cell_side_angstrom": 10.894, "positions_angstrom": {"Al": [[6.462, 10.016, 2.172], [10.03, 4.892, 1.355]], "N": [[10.159, 0.919, 8.152], [9.935, 6.145, 6.545], [6.077, 7.367, 0.835], [2.217, 0.953, 7.734], [3.793, 0.585, 4.634], [7.081, 10.448, 0.505], [4.838, 7.024, 3.934], [4.897, 8.831, 9.308], [0.171, 3.55, 5.368], [2.742, 3.529, 0.17], [1.943, 3.77, 7.893], [2.92, 7.748, 0.224]], "O": [[10.129, 3.568, 8.262], [1.292, 6.302, 9.51], [7.905, 4.389, 6.204], [6.162, 2.381, 5.123], [9.584, 6.242, 9.155], [10.517, 5.21, 3.059], [4.588, 3.142, 8.032], [5.868, 4.239, 3.097], [6.975, 9.623, 5.687], [2.37, 9.749, 9.453], [8.373, 5.291, 1.063], [4.679, 9.74, 1.91], [2.341, 0.439, 1.252], [2.225, 5.602, 2.364], [0.209, 6.276, 0.869], [5.239, 1.82, 1.874], [6.692, 1.079, 7.197], [7.44, 9.416, 8.345], [9.647, 0.051, 3.024], [4.499, 0.987, 10.155], [6.961, 4.472, 8.677], [8.847, 0.682, 5.44], [10.262, 8.306, 4.15], [9.874, 9.59, 9.928], [8.657, 7.992, 0.396], [10.583, 3.575, 0.365], [7.954, 6.084, 3.85], [7.821, 1.815, 9.392], [6.908, 6.976, 6.349], [0.471, 2.647, 2.802], [1.898, 6.433, 7.096], [8.743, 3.091, 3.925], [4.543, 10.017, 6.67], [4.145, 7.261, 6.956], [0.619, 8.434, 8.345], [0.827, 0.876, 5.41], [2.499, 8.173, 3.196], [1.13, 1.804, 9.855], [3.945, 5.803, 9.212], [9.545, 9.295, 6.439], [7.816, 2.206, 1.349], [3.034, 4.953, 5.157], [7.778, 8.935, 2.765], [10.35, 0.791, 0.277], [5.686, 3.628, 0.011], [1.975, 8.822, 5.871], [0.003, 8.802, 1.395], [1.079, 6.505, 4.634], [5.337, 4.692, 6.265], [4.363, 5.621, 0.977], [6.586, 0.32, 3.484], [2.934, 2.768, 2.826], [6.8, 6.942, 9.011]], "Zr": [[6.137, 5.729, 4.731], [0.356, 5.272, 7.989], [9.462, 4.889, 4.898], [8.47, 10.893, 7.394], [3.544, 4.913, 7.235], [9.687, 2.353, 9.829], [0.708, 7.356, 2.734], [3.087, 2.305, 9.117], [1.549, 4.284, 3.9], [4.148, 7.51, 1.955], [0.574, 10.733, 9.319], [2.588, 10.743, 6.071], [10.271, 1.703, 4.198], [3.921, 9.948, 10.649], [9.378, 10.082, 1.104], [0.106, 7.906, 6.179], [10.536, 7.644, 10.194], [0.646, 2.251, 7.094], [3.028, 7.149, 5.054], [6.978, 2.5, 3.188], [8.748, 9.692, 4.502], [4.354, 3.723, 1.646], [6.499, 1.622, 10.876], [5.815, 8.527, 7.265], [2.33, 5.675, 0.254], [1.337, 2.233, 1.005], [7.704, 6.921, 1.918], [6.92, 8.7, 10.199], [5.751, 5.565, 10.174], [8.058, 5.923, 7.691], [6.443, 3.146, 7.117], [2.776, 7.754, 8.762], [5.748, 0.384, 5.443], [3.722, 0.747, 2.687]]}}, "structure_relaxed_by_dft": {"cubic_cell_side_angstrom": 10.885, "positions_angstrom": {"Al": [[6.455, 10.018, 2.162], [10.016, 4.887, 1.356]], "N": [[10.144, 0.933, 8.146], [9.924, 6.146, 6.545], [6.065, 7.35, 0.819], [2.214, 0.961, 7.742], [3.796, 0.592, 4.633], [7.089, 10.45, 0.498], [4.841, 7.013, 3.928], [4.899, 8.834, 9.297], [0.173, 3.545, 5.368], [2.748, 3.519, 0.176], [1.952, 3.773, 7.885], [2.905, 7.741, 0.219]], "O": [[10.138, 3.571, 8.278], [1.291, 6.304, 9.502], [7.917, 4.368, 6.221], [6.185, 2.371, 5.129], [9.572, 6.249, 9.155], [10.518, 5.201, 3.054], [4.596, 3.14, 8.041], [5.879, 4.221, 3.095], [6.972, 9.601, 5.682], [2.363, 9.735, 9.421], [8.36, 5.287, 1.055], [4.683, 9.721, 1.906], [2.326, 0.423, 1.241], [2.252, 5.614, 2.362], [0.211, 6.259, 0.87], [5.233, 1.811, 1.87], [6.669, 1.049, 7.199], [7.44, 9.406, 8.331], [9.641, 0.052, 3.018], [4.488, 0.977, 10.158], [6.955, 4.483, 8.695], [8.828, 0.688, 5.427], [10.252, 8.291, 4.143], [9.863, 9.596, 9.924], [8.642, 7.987, 0.389], [10.583, 3.578, 0.372], [7.949, 6.076, 3.847], [7.787, 1.879, 9.345], [6.908, 6.95, 6.334], [0.456, 2.642, 2.799], [1.897, 6.422, 7.089], [8.739, 3.1, 3.908], [4.534, 9.993, 6.651], [4.145, 7.24, 6.948], [0.596, 8.413, 8.326], [0.837, 0.868, 5.409], [2.489, 8.178, 3.199], [1.128, 1.824, 9.84], [3.937, 5.797, 9.206], [9.535, 9.301, 6.425], [7.818, 2.205, 1.325], [3.05, 4.953, 5.146], [7.756, 8.929, 2.758], [10.353, 0.802, 0.273], [5.669, 3.625, 0.021], [1.978, 8.806, 5.886], [10.873, 8.786, 1.387], [1.08, 6.484, 4.632], [5.358, 4.666, 6.271], [4.356, 5.615, 0.976], [6.589, 0.317, 3.477], [2.924, 2.751, 2.823], [6.767, 6.958, 8.976]], "Zr": [[6.135, 5.704, 4.728], [0.36, 5.276, 7.978], [9.447, 4.888, 4.895], [8.463, 10.884, 7.384], [3.565, 4.914, 7.224], [9.665, 2.366, 9.838], [0.702, 7.357, 2.727], [3.094, 2.33, 9.134], [1.55, 4.298, 3.902], [4.138, 7.499, 1.961], [0.571, 10.742, 9.308], [2.592, 10.732, 6.083], [10.263, 1.703, 4.204], [3.902, 9.925, 10.64], [9.359, 10.085, 1.101], [0.101, 7.908, 6.184], [10.534, 7.647, 10.199], [0.656, 2.25, 7.097], [3.021, 7.147, 5.05], [6.981, 2.48, 3.186], [8.739, 9.681, 4.492], [4.353, 3.724, 1.664], [6.481, 1.641, 10.848], [5.823, 8.504, 7.247], [2.327, 5.657, 0.239], [1.319, 2.219, 1.012], [7.691, 6.916, 1.916], [6.92, 8.705, 10.181], [5.746, 5.568, 10.171], [8.051, 5.919, 7.702], [6.458, 3.126, 7.144], [2.772, 7.748, 8.745], [5.747, 0.378, 5.433], [3.709, 0.737, 2.686]]}}, "run_times": ["melt and quench on the learned potential PET-MAD-S 1.6 (with VASP's single points, to correct its pressure), 6 runs (99 to 104 atoms): 9,101 to 13,857 s each on 4 vCPUs (AMD EPYC).", "r²SCAN+rVV10 relaxation in VASP, 6 runs (99 to 104 atoms): 445 to 602 s each on 16 vCPUs (AMD EPYC, Intel Xeon).", "r²SCAN response to a field in VASP, 4 runs (99 to 104 atoms): 1,074 to 2,718 s each on 16 vCPUs (AMD EPYC, Intel Xeon).", "r²SCAN+rVV10 force constants in VASP, 4 runs (99 to 104 atoms): 508 to 904 s each on 16 vCPUs (AMD EPYC).", "r²SCAN+rVV10 elastic constants in VASP, 6 runs (99 to 104 atoms): 858 to 1,562 s each on 16 vCPUs (AMD EPYC, Intel Xeon).", "HSE06 levels in VASP, 4 runs (99 to 104 atoms): 212 to 371 s each on 16 vCPUs (AMD EPYC, Intel Xeon).", "r²SCAN optical spectrum in VASP, 4 runs (99 to 104 atoms): 671 to 795 s each on 16 vCPUs (AMD EPYC, Intel Xeon)."]}